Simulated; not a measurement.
{"formula": "WMoTeSeS2", "space_group": "P3m1", "property": "optical response and colour of a metal", "method": {"name": "r²SCAN+rVV10", "program": "dft", "known_error": "In our tests on 21 metals, its reflectance near 633 nm missed the measured one by 4 percentage points in the median, but by 19 to 28 in copper, TiN and AuAl₂, and in an earlier test by 38 in VN."}, "notes": ["The spectrum is that of independent particles, without local fields or spin–orbit coupling. The free electrons' damping isn't calculated, but taken as 0.1 eV. The transitions between bands are smeared by 0.1 eV, and their lifetimes, which would smooth peaks and dips, are left out.", "A reflectance is a flat surface's at normal incidence, and the colour is that of its mirror reflection in daylight. They and ε are means over polarisations. The film is free-standing and has that mean ε, and the sunlight is AM1.5G. The sphere is far smaller than the wavelength, and a value for a range is a mean over photon energy.", "Local fields would change ε most for light polarised perpendicular to its layers."], "caution": "Some of these results are doubtful; see the notes after them.", "values": {"unscreened_plasma_energy_of_free_electrons_eV": null, "polarisation_of_plasmon_and_onset": "none, as they are those of the mean ε", "lowest_plasmon_eV": null, "interband_onset_eV": 0.98, "reflectance_percent": {"450 nm": 44, "550 nm": 42, "633 nm": 40, "650 nm": 40}, "permittivity_at_633_nm": {"ε1": 18, "ε2": 8.1}, "interband_ε2": {"0.5 eV": 0.04, "0.75 eV": 0.1, "1 eV": 1.2, "1.25 eV": 2.0, "1.5 eV": 3.9, "2 eV": 8.3, "3 eV": 14, "5 eV": 14}, "colour_CIELAB": {"L*": 71, "a*": -1, "b*": -2, "C*": 2}, "sunlight_absorbed_by_an_opaque_piece_percent": 60, "daylight_through_a_10_nm_film_percent": 30, "width_of_hyperbolic_range_eV": 0.0, "absorption_of_a_small_sphere_in_water_um2_per_um3": {"400 to 700 nm": 5.7, "700 to 1350 nm": 0.81}, "mean_interband_ε2_from_800_to_2500_nm": 1.4}, "structure": {"cell": {"a": 3.288, "c": 26.155}, "sites": [["W", "1a", 0, 0, 0], ["W", "1b", "1/3", "2/3", 0.2579], ["Mo", "1a", 0, 0, 0.5145], ["Mo", "1b", "1/3", "2/3", 0.7569], ["Te", "1a", 0, 0, 0.1851], ["Te", "1a", 0, 0, 0.3308], ["Se", "1a", 0, 0, 0.6933], ["Se", "1a", 0, 0, 0.8204], ["S", "1b", "1/3", "2/3", 0.0583], ["S", "1b", "1/3", "2/3", 0.4564], ["S", "1b", "1/3", "2/3", 0.5726], ["S", "1b", "1/3", "2/3", 0.9417]], "relaxed_in": "r²SCAN+rVV10", "starting_structure": "a calculated one from the Alexandria database"}, "ground_state": {"method": "r²SCAN+rVV10", "program": "dft", "energy_above_hull_meV_per_atom": 94, "magnetic_order": "none"}, "notes_on_the_results": {"notes": ["In this method it is a semimetal, whose few free carriers depend on how the Fermi level is smeared. Their plasma energy comes out about 0.5 eV (0.7 across c and 0.0 along c), which is too rough to count as a value, and the plasmon gets none either.", "Up to 8 eV, the mean ε₂ of the transitions between bands has local peaks of 16 at 2.8 eV and 14 at 4.9 eV. It first reaches 1 at 0.98 eV.", "At 633 nm, by axis, ε is 21 + 11i across c and 13 + 2.5i along c. Depending on the polarisation, it reflects 45% across c and 32% along c, a contrast of 13 points.", "The absorption of a small sphere of it in water has no strong, clear peak between 0.5 and 5 eV, but rises to 32 μm² per μm³ by 5 eV. The sphere's plasmon needs ε₁ near −3.5 and a small ε₂.", "From 6.30 eV to 7.87 eV, ε₁ is negative for one polarisation and positive for another, and that is the widest of several such stretches. But to count as hyperbolic it has to be larger in size than ε₂ in both, and no such range is 0.05 eV wide. Within that stretch it comes nearest at 7.40 eV, where ε is −2.0 + 4.6i across c and 1.9 + 8.0i along c.", "The remaining notes are on the crystal's structure and ground state.", "The crystal's relaxation moved far from the starting structure.", "Another structure of this formula, one from the Materials Project in space group P3m1 too but with its atoms arranged differently, lies 35 meV per atom below the crystal.", "The ground state's bands, in r²SCAN+rVV10, touch or overlap only slightly, and that functional can close a real gap.", "Spin–orbit coupling takes the ground state's density of states at the Fermi level from 0.06 to 0.08 per eV per atom."]}, "run_times": {"this_property": ["r²SCAN+rVV10 single point with independent-particle optics (12 atoms, 338 k-points, 163 bands, k·p interpolation between the k-points): 39 s on 16 vCPUs (AMD EPYC)."]}}